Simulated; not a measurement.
{"formula": "Ba2CaPd4Sb3", "space_group": "P-4m2", "property": "Bader charges", "method": {"name": "r²SCAN+rVV10, with Bader's analysis of the density", "program": "our DFT code", "known_error": "In our tests on over 100 crystals, our DFT code's and VASP's mean charges of an element differed by 0.01 e in the median, and by about 0.3 e at most, in perchlorates, where our DFT code's match a calculation with all the electrons."}, "notes": ["Sites are numbered by element in the order of the structure's list, and are given only where an element's atoms differ by 0.05 e or more.", "A Bader charge is not an oxidation state: in a salt it's usually smaller, and in an alloy it also counts how the atoms share the space.", "Our own script averages the atoms' charges, and gives any maximum of the density on a bond between two like atoms of a non-metal or metalloid to those atoms.", "Electrons between the atoms, as in an electride, count as an atom's unless the density has a maximum there.", "The values leave out spin–orbit coupling."], "values": {"mean_charges_e": {"Ba": 1.25, "Ca": 1.32, "Pd": -0.73, "Sb": -0.3}, "charges_of_unlike_sites_e": {"Pd1": -0.54, "Pd2": -0.54, "Pd3": -0.93, "Sb1": -0.66, "Sb2": -0.12}, "mean_basin_volumes_Å3": {"Ba": 26.5, "Ca": 14.0, "Pd": 23.9, "Sb": 27.7}}, "structure": {"cell": {"a": 4.704, "c": 11.11}, "sites": [["Ba", "2g", 0, 0.5, 0.2665], ["Ca", "1a", 0, 0, 0], ["Pd", "1c", 0.5, 0.5, 0.5], ["Pd", "1d", 0, 0, 0.5], ["Pd", "2g", 0, 0.5, 0.8604], ["Sb", "1b", 0.5, 0.5, 0], ["Sb", "2g", 0, 0.5, 0.6205]], "relaxed_in": "r²SCAN+rVV10", "starting_structure": "a calculated one from the Alexandria database"}, "ground_state": {"method": "r²SCAN+rVV10", "program": "our DFT code", "energy_above_hull_meV_per_atom": 21, "magnetic_order": "none"}, "run_times": {"this_property": ["Our DFT code, r²SCAN+rVV10 single point with Bader charges (10 atoms, 384 k-points): 58 s on 4 vCPUs (AMD EPYC)."]}}